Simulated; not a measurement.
{"formula": "Sc14ZrNb", "space_group": "Amm2", "property": "electric field gradients and quadrupole couplings", "method": {"name": "r²SCAN", "program": "dft", "known_error": "In our tests on 74 crystals, none a known magnet or with a U, 83 quadrupole couplings lay typically 10% from the measured ones, but small ones can be far off, and in four salts with nearly degenerate d orbitals Fe's Mössbauer splittings were mostly 1.6 to 3 times too large."}, "notes": ["The gradients are for atoms at rest. Vzz is the tensor's principal value of largest size. A coupling is the size of eQVzz/h, for the isotope's tabulated quadrupole moment Q (Stone, IAEA, INDC(NDS)-0833, 2021). A site's number counts its element's sites in the structure's order.", "The gradients are those of the magnetic state, whose order, uneven filling of the orbitals or slight distortion can give a site a gradient or an asymmetry that the structure's symmetry forbids. Where it makes a site's atoms differ, the largest is given. An NQR line leaves out the hyperfine field of that order, which would split it.", "The remaining notes are on the crystal's structure and ground state.", "r²SCAN can give a metal moments that are too large, or that the real one lacks, and can choose the wrong order."], "caution": "Some of these results are doubtful; see the notes after them.", "structure": {"cell": {"a": 9.92, "b": 7.819, "c": 9.976}, "sites": [["Sc", "2a", 0, 0, 0], ["Sc", "2a", 0, 0, 0.4489], ["Sc", "4c", 0.228, 0, 0.2234], ["Sc", "4c", 0.2773, 0, 0.6646], ["Sc", "4d", 0, 0.2051, 0.7234], ["Sc", "4e", 0.5, 0.2072, 0.1682], ["Sc", "8f", 0.2678, 0.21, 0.9365], ["Zr", "2b", 0.5, 0, 0.4452], ["Nb", "2b", 0.5, 0, 0.872]], "relaxed_in": "r²SCAN", "starting_structure": "a calculated one from the Alexandria database"}, "values": {"sites": {"Sc1": {"Vzz_1e21_V_per_m2": -0.71, "asymmetry": 0.47, "isotope": "45Sc", "quadrupole_coupling_size_MHz": 3.76, "highest_NQR_line_MHz": 0.787}, "Sc2": {"Vzz_1e21_V_per_m2": -0.76, "asymmetry": 0.45, "isotope": "45Sc", "quadrupole_coupling_size_MHz": 4.06, "highest_NQR_line_MHz": 0.853}, "Sc3": {"Vzz_1e21_V_per_m2": -0.91, "asymmetry": 0.62, "isotope": "45Sc", "quadrupole_coupling_size_MHz": 4.83, "highest_NQR_line_MHz": 0.993}, "Sc4": {"Vzz_1e21_V_per_m2": 0.51, "asymmetry": 0.46, "isotope": "45Sc", "quadrupole_coupling_size_MHz": 2.69, "highest_NQR_line_MHz": 0.565}, "Sc5": {"Vzz_1e21_V_per_m2": 0.38, "asymmetry": 0.36, "isotope": "45Sc", "quadrupole_coupling_size_MHz": 2.04, "highest_NQR_line_MHz": 0.431}, "Sc6": {"Vzz_1e21_V_per_m2": -2.03, "asymmetry": 0.87, "isotope": "45Sc", "quadrupole_coupling_size_MHz": 10.8, "highest_NQR_line_MHz": 2.12}, "Sc7": {"Vzz_1e21_V_per_m2": -1.21, "asymmetry": 0.91, "isotope": "45Sc", "quadrupole_coupling_size_MHz": 6.41, "highest_NQR_line_MHz": 1.25}, "Zr": {"Vzz_1e21_V_per_m2": -3.63, "asymmetry": 0.7, "isotope": "91Zr", "quadrupole_coupling_size_MHz": 15.4, "highest_NQR_line_MHz": 4.29}, "Nb": {"Vzz_1e21_V_per_m2": 7.17, "asymmetry": 0.14, "Vzz_axis": "along a", "isotope": "93Nb", "quadrupole_coupling_size_MHz": 55.4, "highest_NQR_line_MHz": 9.23}}}, "ground_state": {"method": "r²SCAN", "program": "dft", "energy_above_hull_meV_per_atom": 79, "magnetic_order": "antiferromagnetic"}, "notes_on_the_results": {"notes": ["By Löwdin's projections, Nb's d orbitals hold 4.77 electrons, and dxy + dx²−y² − (dxz + dyz)/2 − dz² is −0.21, with z along the axis of Vzz. These counts move charge from anions to cations, so they compare only between sites with like neighbours, and to about 0.03 electron. A positive imbalance makes Vzz more positive, but uneven p orbitals, which aren't counted, often outweigh it.", "At Sc1, Sc2, Sc3, Sc4, Sc5, Sc6, Sc7 and Zr, a coarser mesh of k-points may change the gradient by up to a quarter, or by 0.04 × 10²¹ V/m² where it is small.", "Where the asymmetry is near 1, Vzz's sign and axis say little."]}, "run_times": {"this_property": ["r²SCAN single point with electric field gradients, 2 runs (32 atoms, spin-polarised): 4.3 min (72 k-points) and 7.6 min (128 k-points) on 16 vCPUs (AMD EPYC).", "r²SCAN single point (32 atoms, 120 k-points, spin-polarised): 5.3 min on 16 vCPUs (AMD EPYC).", "Together these used 4.6 vCPU-hours."]}}